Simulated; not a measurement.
{"formula": "Ag5Br4F2", "space_group": "C2/m", "property": "relaxed structure and formation energy", "method": {"name": "r²SCAN+rVV10", "program": "dft"}, "notes": ["A learned potential took the relaxation's first steps, and DFT finished it. No distortion of lower symmetry was looked for, except any that an order of spins or orbitals brings, so the crystal may be unstable against one.", "The hull is built from a list of measured and predicted phases of these elements, in the same method. Most of those were relaxed by a learned potential and then loosely by DFT, which in a few left the potential's cell as it was.", "In our tests the cohesive energies of 22 transition metals missed by 0.4 eV per atom on average, and a compound carries its elements' errors in proportion.", "The states at the Fermi level are averaged over about 0.1 eV.", "A label such as Ag1 counts that element's sites, in the structure's order.", "The formation energy is relative to fcc Ag, solid Br₂ and F₂ molecules.", "Our list of phases has no other structure of this formula, so none was compared."], "caution": "Some of these results are doubtful; see the notes after them.", "values": {"formation_energy_eV_per_atom": -0.614, "energy_above_hull_meV_per_atom": 74, "cohesive_energy_eV_per_atom": 2.75, "band_gap_eV": 0.0, "states_at_fermi_level_per_eV_per_atom": 0.46, "unenhanced_sommerfeld_coefficient_mJ_per_K2_per_mol_of_atoms": 1.08, "density_g_per_cm3": 5.95, "volume_Å3_per_atom": 22.77, "magnetic_order": "none", "dimensions_of_bonding": 3, "is_polar": false, "nearest_neighbours_Å": {"Ag–F": 2.16, "Ag–Br": 2.64}, "neighbours": {"Ag1": "2 F at 2.16 Å (180° apart) and 2 Br at 2.75 Å [AgF₂Br₂ square]", "Ag2": "1 F at 2.24 Å, 4 Br at 2.64 to 3.07 Å and 3 Ag (1 at 2.85, 1 at 2.94 and 1 at 3.09 Å)", "Br1": "5 Ag (1 at 2.75, 2 at 2.78 and 2 at 2.91 Å)", "Br2": "4 Ag (2 at 2.64 and 2 at 3.07 Å, the nearest two 72° apart)", "F": "3 Ag (1 at 2.16 and 2 at 2.24 Å)"}, "lowest_mixture_of_other_formulas": [{"formula": "Ag3Br2F2", "space_group": "C2/m", "share_of_atoms": 0.636, "formation_energy_eV_per_atom": -0.832, "structure_is_from": "OQMD"}, {"formula": "AgBr", "space_group": "Fm-3m", "share_of_atoms": 0.364, "formation_energy_eV_per_atom": -0.436, "structure_is_from": "the Materials Project"}], "energy_above_that_mixture_meV_per_atom": 74}, "structure": {"cell": {"a": 11.359, "b": 6.729, "c": 6.57, "beta": 93.8}, "sites": [["Ag", "2a", 0, 0, 0], ["Ag", "8j", 0.125, 0.2707, 0.5402], ["Br", "4i", 0.2088, 0, 0.2365], ["Br", "4i", 0.5579, 0, 0.2283], ["F", "4i", 0.1005, 0, 0.7314]], "relaxed_in": "r²SCAN+rVV10", "before_relaxation": {"source": "a calculated one from the Alexandria database", "space_group": "C2/m", "cell": {"a": 12.891, "b": 6.727, "c": 6.885, "beta": 102.96}, "sites": [["Ag", "2a", 0, 0, 0], ["Ag", "8j", 0.1186, 0.2726, 0.5692], ["Br", "4i", 0.1853, 0, 0.3205], ["Br", "4i", 0.4999, 0, 0.2275], ["F", "4i", 0.0945, 0, 0.7716]]}}, "notes_on_the_results": {"notes": ["The crystal's relaxation moved far from the starting structure.", "Through its 2 Br and 2 F, Ag1 shares corners with 12 Ag (Ag–F/Br–Ag 94 to 146°). Through its 4 Br and 1 F, Ag2 shares a face with 1 Ag, edges with 4 Ag, and corners with 5 Ag (Ag–F/Br–Ag 94 to 146°).", "No lower state came from starting with parallel or opposed spins.", "By the formula's charges, there are holes on its Ag or its anions, which r²SCAN+rVV10 may spread too far. So the real crystal may have moments or a gap, as most other salts with such holes do in our calculations."], "on_the_method": {"known_error": "On compounds with a large volume per atom in our tests, it missed measured formation enthalpies by 0.06 eV per atom and volumes by 1.7% on average. Its competing phases and elements may have used any of our builds. Put on one zero, their energies agreed within 0.13 meV per atom in nine of ten, but about one magnetic run in fifty ended in another state."}}, "run_times": {"relaxation_and_ground_state": ["The learned potential PET-MAD, first guess at the structure, which DFT may not use (11 atoms): 19 s on 4 vCPUs (Intel Xeon).", "r²SCAN+rVV10 single point, 5 runs (11 atoms): from 16 s (72 k-points, light settings) to 30 s (48 k-points, spin-polarised) on 4 vCPUs (Intel Xeon), summing to 1.7 min.", "r²SCAN+rVV10 single point, 15 runs: from 5 s (11 atoms, 72 k-points, spin-polarised, light settings) to 63 s (22 atoms, 72 k-points, spin-polarised, light settings) on 16 vCPUs, summing to 3.6 min.", "r²SCAN+rVV10 relaxation, 3 runs (11 atoms): from 7 s (180 k-points, 2 steps) to 2.8 min (144 k-points, spin-polarised, 12 steps) on 16 vCPUs, summing to 3.9 min.", "r²SCAN+rVV10 single point with band energies (11 atoms, 180 k-points, bands at 253 k-points): 18 s on 16 vCPUs (Intel Xeon).", "Together these used 2.2 vCPU-hours."]}}